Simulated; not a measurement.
{"formula": "RbCaSnCl5", "space_group": "C2/c", "property": "orbital make-up of the electronic states", "method": {"name": "r²SCAN+rVV10, with Löwdin's projections of the states", "program": "our DFT code", "known_error": "In our tests on 61 crystals, our DFT code and VASP agreed within 0.05 eV on a centre and 1 point on a share nine times in ten, but another choice of orbitals often changes a share by 10 to 60% of itself, and typically moves a centre by 0.1 eV, or by 0.3 for an early metal's d and 0.7 for a metal's p."}, "notes": ["Our DFT code projects the states on free atoms' orbitals, made orthogonal by Löwdin's method, and our own script averages over energy, so counts and shares are approximate.", "A shell's centre is the mean energy of the middle 80% of its filled states, over all its element's atoms, and its marks are the means around their 10% and 90% points. Its count includes its share of the bonds, so a formally empty shell has one too.", "Energies are from the valence-band top, and states are counted down to −17 eV. A shell may have gaps between its marks, so its centre is a mean and needn't be a level. Weight in a distant band can pull a mark far out, and the centre too.", "The shares of the highest filled and the lowest empty state are means over any states that are degenerate with them. Those within 0.3 eV can differ, since a flatter band nearby can outweigh that state.", "The rest of the states lies in shells that aren't named, such as most elements' outer s, or in no orbital, as between the atoms. Most metals' empty p shells aren't projected on, so their neighbours' counts and shares take in part of that weight.", "The empty d shell of Ca is projected on for the shares, and not for the counts.", "The d shell of Ca is wide enough to take in part of the neighbours' states, so its weight in the filled states can be too high.", "These states are calculated without spin–orbit coupling, which would split Rb 4p and Sn 5p.", "The remaining notes are on the crystal's structure and ground state.", "The gap of a halide in r²SCAN+rVV10 is typically 25 to 35% too narrow, by our tests."], "values": {"filled_shells": {"Rb 4p": {"electrons_per_atom": 6.0, "centre_eV": -9.53, "lower_mark_eV": -9.6, "upper_mark_eV": -9.5}, "Sn 5s": {"electrons_per_atom": 1.9, "centre_eV": -4.4, "lower_mark_eV": -7.6, "upper_mark_eV": -0.1}, "Sn 5p": {"electrons_per_atom": 1.4, "centre_eV": null, "lower_mark_eV": null, "upper_mark_eV": -2.1}, "Cl 3p": {"electrons_per_atom": 5.6, "centre_eV": -2.38, "lower_mark_eV": -3.6, "upper_mark_eV": -1.4}}, "shares_within_0.3_eV_of_the_valence_band_top_percent": {"Cl 3p": 62, "Sn 5s": 31, "Sn 5p": 3, "Ca 3d": 1, "the rest": 2}, "shares_within_0.3_eV_of_the_conduction_band_bottom_percent": {"Sn 5p": 70, "Cl 3p": 13, "Ca 3d": 6, "the rest": 11}, "shares_of_the_highest_filled_state_percent": {"Cl 3p": 65, "Sn 5s": 29, "Sn 5p": 3, "Ca 3d": 1, "the rest": 2}, "shares_of_the_lowest_empty_state_percent": {"Sn 5p": 65, "Ca 3d": 14, "Cl 3p": 10, "the rest": 11}}, "structure": {"cell": {"a": 9.984, "b": 11.312, "c": 10.066, "beta": 114.13}, "sites": [["Rb", "4e", 0, 0.0841, 0.25], ["Ca", "4c", 0.25, 0.25, 0], ["Sn", "4e", 0, 0.5002, 0.25], ["Cl", "4e", 0, 0.7894, 0.25], ["Cl", "8f", 0.0391, 0.3353, 0.0878], ["Cl", "8f", 0.2033, 0.0263, 0.0724]], "relaxed_in": "r²SCAN+rVV10", "starting_structure": "a calculated one from the Alexandria database"}, "ground_state": {"method": "r²SCAN+rVV10", "program": "our DFT code", "energy_above_hull_meV_per_atom": 80, "magnetic_order": "none"}, "notes_on_the_results": {"notes": ["Part of Sn 5p lies far down, among the s bands, which pull its lower mark down to −14.7 eV, and can pull its centre too, which comes out at −4.80 eV, so neither is given as a value.", "The highest energy at which Rb 4p holds most of the states is −9.46 eV, and the next band begins 3.05 eV above that."]}, "run_times": {"this_property": ["Our DFT code, r²SCAN+rVV10 single point with density of states, 2 runs (16 atoms, 48 k-points, 384-point k-mesh for the density of states): 69 to 73 s each on 16 vCPUs (Intel Xeon).", "Of these, the runs added for the analysis of the shells (methods run: r²SCAN+rVV10) used 19 vCPU-minutes.", "Of these, the runs added for the analysis of the band edges (methods run: r²SCAN+rVV10) used 18 vCPU-minutes.", "A calculation may also rest on runs that weren't added for it."]}}